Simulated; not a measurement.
{"series": "Light impurities in RhSi, between the sites", "what_changes": "the guest", "about": "These values are gathered from the members' own records, and the series may have further members that aren't given here. A pair of members is compared in the methods that have both. The methods disagree on it if two put it in opposite orders, each by more than any stated margin, and it's otherwise too close to tell if one is within that margin. Signs are counted likewise. A percentage is null where the mean size is within the margin. Agreement between methods doesn't show that they're right.", "quantities": [{"quantity": "the static solution energy from the guest's element, in eV", "methods_and_checks": ["Calculated in VASP, in an ideal crystal, at r²SCAN's structures, which began from learned potentials' searches. The other methods are single points. We found no sound measurement for this sort of guest and host, so these values are unchecked."], "members": [{"member": "H", "note": "The guest's element is taken as H₂ gas.", "r²SCAN": 0.68, "r²SCAN+rVV10": 0.65, "PBEsol": 0.49, "RPBE": 0.79}, {"member": "He", "note": "The guest's element is taken as He gas.", "r²SCAN": 3.79, "r²SCAN+rVV10": 3.78, "PBEsol": 3.59, "RPBE": 3.76}, {"member": "B", "note": "The guest's element is taken as α-rhombohedral B.", "r²SCAN": 1.41, "r²SCAN+rVV10": 1.4, "PBEsol": 1.39, "RPBE": 1.35}, {"member": "C", "note": "The guest's element is taken as diamond, which is not its standard state.", "r²SCAN": 3.22, "r²SCAN+rVV10": 3.28, "PBEsol": 3.33, "RPBE": 3.09}, {"member": "N", "note": "The guest's element is taken as N₂ gas.", "r²SCAN": 2.06, "r²SCAN+rVV10": 1.99, "PBEsol": 1.97, "RPBE": 2.36}, {"member": "O", "note": "The guest's element is taken as O₂ gas.", "r²SCAN": 0.25, "r²SCAN+rVV10": 0.19, "PBEsol": 0.27, "RPBE": 0.64}, {"member": "P", "note": "The guest's element is taken as P₂ gas, which is not its standard state. In its lowest form the guest has taken a host atom's site, and pushed that atom out. In the lowest interstitial at least one of the host's atoms has left its own site, which may take a high barrier. The values assume that such an atom stays near, though it may go off altogether and leave the guest with a vacancy. By the quicker settings, the guest in the undisturbed crystal lies about 0.8 eV higher, and would have a higher solution energy, a stronger binding to vacancies and perhaps a lower barrier, by up to that much. Its own record lists a doubt.", "r²SCAN": 1.55, "r²SCAN+rVV10": 1.4, "PBEsol": 1.54, "RPBE": 1.87}, {"member": "S", "note": "The guest's element is taken as S₂ gas, which is not its standard state.", "r²SCAN": 3.02, "r²SCAN+rVV10": 2.93, "PBEsol": 2.91, "RPBE": 3.18}, {"member": "Cl", "note": "The guest's element is taken as Cl₂ gas. In its lowest form the guest has taken a host atom's site, and pushed that atom out.", "r²SCAN": 4.97, "r²SCAN+rVV10": 4.88, "PBEsol": 4.9, "RPBE": 5.11}, {"member": "Ar", "note": "The guest's element is taken as Ar gas. Its own record lists a doubt.", "r²SCAN": 9.2, "r²SCAN+rVV10": 9.15, "PBEsol": 9.03, "RPBE": 9.23}, {"member": "Br", "note": "The guest's element is taken as Br₂ gas, which is not its standard state. In its lowest form the guest has taken a host atom's site, and pushed that atom out. In the lowest interstitial at least one of the host's atoms has left its own site, which may take a high barrier. The values assume that such an atom stays near, though it may go off altogether and leave the guest with a vacancy. Its own record lists a doubt.", "r²SCAN": 5.57, "r²SCAN+rVV10": 5.48, "PBEsol": 5.66, "RPBE": 5.74}, {"member": "I", "note": "The guest's element is taken as I₂ gas, which is not its standard state. In its lowest form the guest has taken a host atom's site, and pushed that atom out. In the lowest interstitial at least one of the host's atoms has left its own site, which may take a high barrier. The values assume that such an atom stays near, though it may go off altogether and leave the guest with a vacancy. Its own record lists a doubt.", "r²SCAN": 5.96, "r²SCAN+rVV10": 5.81, "PBEsol": 5.82, "RPBE": 6.03}], "agreement": {"margin": 0.03, "all methods": {"on_each_member's_sign": {"agree": 12, "disagree": 0}, "on_each_pair's_order": {"agree": 64, "disagree": 1, "too_close_to_tell": 1}}, "r²SCAN+rVV10 against r²SCAN": {"on_each_member's_sign": {"agree": 12, "disagree": 0}, "on_each_pair's_order": {"agree": 65, "disagree": 0, "too_close_to_tell": 1}, "mean_difference": -0.0617, "mean_absolute_difference_as_percent_of_the_mean_size": 2.1, "mean_absolute_difference_in_changes_between_members_as_percent_of_their_mean_size": 2.3}, "PBEsol against r²SCAN": {"on_each_member's_sign": {"agree": 12, "disagree": 0}, "on_each_pair's_order": {"agree": 66, "disagree": 0}, "mean_difference": -0.065, "mean_absolute_difference_as_percent_of_the_mean_size": 2.9, "mean_absolute_difference_in_changes_between_members_as_percent_of_their_mean_size": 4.2}, "RPBE against r²SCAN": {"on_each_member's_sign": {"agree": 12, "disagree": 0}, "on_each_pair's_order": {"agree": 65, "disagree": 1}, "mean_difference": 0.123, "mean_absolute_difference_as_percent_of_the_mean_size": 4.6, "mean_absolute_difference_in_changes_between_members_as_percent_of_their_mean_size": 6.3}}}, {"quantity": "the static migration barrier in the easiest direction, in eV", "methods_and_checks": [{"for": ["H"], "about": "Calculated in VASP, in an ideal crystal, at r²SCAN's structures, which began from learned potentials' searches. The other methods are single points. A check against measurements of hydrogen in compounds had too few cases for a verdict."}, {"for": ["He", "P", "S", "Cl", "Ar", "Br", "I"], "about": "Calculated in VASP, in an ideal crystal, at r²SCAN's structures, which began from learned potentials' searches. The other methods are single points. We found no sound measurement for this sort of guest and host, so these values are unchecked."}, {"for": ["B", "C", "N", "O"], "about": "Calculated in VASP, in an ideal crystal, at r²SCAN's structures, which began from learned potentials' searches. The other methods are single points. A check against measurements of B, C, N or O in compounds had too few cases for a verdict."}], "members": [{"member": "H", "r²SCAN": 0.43, "r²SCAN+rVV10": 0.43, "PBEsol": 0.43, "RPBE": 0.38}, {"member": "He", "r²SCAN": 0.92, "r²SCAN+rVV10": 0.97, "PBEsol": 1.02, "RPBE": 0.84}, {"member": "B", "r²SCAN": 0.89, "r²SCAN+rVV10": 0.94, "PBEsol": 1.05, "RPBE": 0.85}, {"member": "C", "r²SCAN": 1.25, "r²SCAN+rVV10": 1.24, "PBEsol": 1.14, "RPBE": 1.11}, {"member": "N", "r²SCAN": 0.89, "r²SCAN+rVV10": 0.89, "PBEsol": 0.88, "RPBE": 0.82}, {"member": "O", "note": "Its own record lists a doubt.", "r²SCAN": 0.12, "r²SCAN+rVV10": 0.13, "PBEsol": 0.21, "RPBE": 0.12}, {"member": "P", "note": "In its lowest form the guest has taken a host atom's site, and pushed that atom out. In the lowest interstitial at least one of the host's atoms has left its own site, which may take a high barrier. The values assume that such an atom stays near, though it may go off altogether and leave the guest with a vacancy. By the quicker settings, the guest in the undisturbed crystal lies about 0.8 eV higher, and would have a higher solution energy, a stronger binding to vacancies and perhaps a lower barrier, by up to that much. With vacancies in equilibrium, r²SCAN has at most about 10^-17 of the guests as interstitials at 400 °C. Its own record lists a doubt.", "r²SCAN": 1.03, "r²SCAN+rVV10": 1.04, "PBEsol": 0.84, "RPBE": 0.84}, {"member": "S", "note": "With vacancies in equilibrium, r²SCAN has at most about 10^-18 of the guests as interstitials at 400 °C.", "r²SCAN": 1.37, "r²SCAN+rVV10": 1.36, "PBEsol": 1.13, "RPBE": 1.12}, {"member": "Cl", "note": "In its lowest form the guest has taken a host atom's site, and pushed that atom out. With vacancies in equilibrium, r²SCAN has at most about 10^-15 of the guests as interstitials at 400 °C. Its own record lists a doubt.", "r²SCAN": 1.21, "r²SCAN+rVV10": 1.22, "PBEsol": 1.05, "RPBE": 1.04}, {"member": "Ar", "note": "With vacancies in equilibrium, r²SCAN has at most about 10^-13 of the guests as interstitials at 400 °C. Its own record lists a doubt.", "r²SCAN": 1.51, "r²SCAN+rVV10": 1.56, "PBEsol": 1.58, "RPBE": 1.31}, {"member": "Br", "note": "In its lowest form the guest has taken a host atom's site, and pushed that atom out. In the lowest interstitial at least one of the host's atoms has left its own site, which may take a high barrier. The values assume that such an atom stays near, though it may go off altogether and leave the guest with a vacancy. With vacancies in equilibrium, r²SCAN has at most about 10^-16 of the guests as interstitials at 400 °C. Its own record lists a doubt.", "r²SCAN": 2.16, "r²SCAN+rVV10": 2.22, "PBEsol": 1.84, "RPBE": 1.8}, {"member": "I", "note": "In its lowest form the guest has taken a host atom's site, and pushed that atom out. In the lowest interstitial at least one of the host's atoms has left its own site, which may take a high barrier. The values assume that such an atom stays near, though it may go off altogether and leave the guest with a vacancy. With vacancies in equilibrium, r²SCAN has at most about 10^-16 of the guests as interstitials at 400 °C. Its own record lists a doubt.", "r²SCAN": 2.9, "r²SCAN+rVV10": 2.95, "PBEsol": 2.65, "RPBE": 2.54}], "agreement": {"margin": 0.03, "all methods": {"on_each_member's_sign": {"agree": 12, "disagree": 0}, "on_each_pair's_order": {"agree": 56, "disagree": 3, "too_close_to_tell": 7}}, "r²SCAN+rVV10 against r²SCAN": {"on_each_member's_sign": {"agree": 12, "disagree": 0}, "on_each_pair's_order": {"agree": 62, "disagree": 0, "too_close_to_tell": 4}, "mean_difference": 0.0225, "mean_absolute_difference_as_percent_of_the_mean_size": 2.1, "mean_absolute_difference_in_changes_between_members_as_percent_of_their_mean_size": 3.8}, "PBEsol against r²SCAN": {"on_each_member's_sign": {"agree": 12, "disagree": 0}, "on_each_pair's_order": {"agree": 57, "disagree": 3, "too_close_to_tell": 6}, "mean_difference": -0.0717, "mean_absolute_difference_as_percent_of_the_mean_size": 11.6, "mean_absolute_difference_in_changes_between_members_as_percent_of_their_mean_size": 23.3}, "RPBE against r²SCAN": {"on_each_member's_sign": {"agree": 12, "disagree": 0}, "on_each_pair's_order": {"agree": 59, "disagree": 0, "too_close_to_tell": 7}, "mean_difference": -0.159, "mean_absolute_difference_as_percent_of_the_mean_size": 13.0, "mean_absolute_difference_in_changes_between_members_as_percent_of_their_mean_size": 17.1}}}, {"quantity": "log₁₀ of a lone interstitial's diffusivity in m²/s, in the fastest direction at 400 °C, by transition-state theory with the guest's own vibrations", "methods_and_checks": [{"for": ["H"], "about": "Calculated in VASP, in an ideal crystal, at r²SCAN's structures, which began from learned potentials' searches. The other methods are single points. A check against measurements of hydrogen in compounds had too few cases for a verdict."}, {"for": ["He", "P", "S", "Cl", "Ar", "Br", "I"], "about": "Calculated in VASP, in an ideal crystal, at r²SCAN's structures, which began from learned potentials' searches. The other methods are single points. We found no sound measurement for this sort of guest and host, so these values are unchecked."}, {"for": ["B", "C", "N", "O"], "about": "Calculated in VASP, in an ideal crystal, at r²SCAN's structures, which began from learned potentials' searches. The other methods are single points. A check against measurements of B, C, N or O in compounds had too few cases for a verdict."}], "members": [{"member": "H", "r²SCAN": -9.4, "r²SCAN+rVV10": -9.4, "PBEsol": -9.2, "RPBE": -9.0}, {"member": "He", "r²SCAN": -12.7, "r²SCAN+rVV10": -13.1, "PBEsol": -13.5, "RPBE": -12.1}, {"member": "B", "r²SCAN": -13.0, "r²SCAN+rVV10": -13.4, "PBEsol": -14.2, "RPBE": -12.7}, {"member": "C", "r²SCAN": -15.2, "r²SCAN+rVV10": -15.1, "PBEsol": -14.4, "RPBE": -14.2}, {"member": "N", "r²SCAN": -13.0, "r²SCAN+rVV10": -13.0, "PBEsol": -12.9, "RPBE": -12.5}, {"member": "O", "note": "Its own record lists a doubt.", "r²SCAN": -7.3, "r²SCAN+rVV10": -7.4, "PBEsol": -8.0, "RPBE": -7.3}, {"member": "P", "note": "In its lowest form the guest has taken a host atom's site, and pushed that atom out. In the lowest interstitial at least one of the host's atoms has left its own site, which may take a high barrier. The values assume that such an atom stays near, though it may go off altogether and leave the guest with a vacancy. By the quicker settings, the guest in the undisturbed crystal lies about 0.8 eV higher, and would have a higher solution energy, a stronger binding to vacancies and perhaps a lower barrier, by up to that much. With vacancies in equilibrium, r²SCAN has at most about 10^-17 of the guests as interstitials at 400 °C. Its own record lists a doubt.", "r²SCAN": -15.1, "r²SCAN+rVV10": -15.2, "PBEsol": -13.6, "RPBE": -13.6}, {"member": "S", "note": "With vacancies in equilibrium, r²SCAN has at most about 10^-18 of the guests as interstitials at 400 °C.", "r²SCAN": -16.1, "r²SCAN+rVV10": -16.0, "PBEsol": -14.2, "RPBE": -14.2}, {"member": "Cl", "note": "In its lowest form the guest has taken a host atom's site, and pushed that atom out. With vacancies in equilibrium, r²SCAN has at most about 10^-15 of the guests as interstitials at 400 °C. Its own record lists a doubt.", "r²SCAN": -15.6, "r²SCAN+rVV10": -15.7, "PBEsol": -14.3, "RPBE": -14.2}, {"member": "Ar", "note": "With vacancies in equilibrium, r²SCAN has at most about 10^-13 of the guests as interstitials at 400 °C. Its own record lists a doubt.", "r²SCAN": -18.0, "r²SCAN+rVV10": -18.4, "PBEsol": -18.5, "RPBE": -16.7}, {"member": "Br", "note": "In its lowest form the guest has taken a host atom's site, and pushed that atom out. In the lowest interstitial at least one of the host's atoms has left its own site, which may take a high barrier. The values assume that such an atom stays near, though it may go off altogether and leave the guest with a vacancy. With vacancies in equilibrium, r²SCAN has at most about 10^-16 of the guests as interstitials at 400 °C. Its own record lists a doubt.", "r²SCAN": -23.0, "r²SCAN+rVV10": -23.4, "PBEsol": -20.8, "RPBE": -20.4}, {"member": "I", "note": "In its lowest form the guest has taken a host atom's site, and pushed that atom out. In the lowest interstitial at least one of the host's atoms has left its own site, which may take a high barrier. The values assume that such an atom stays near, though it may go off altogether and leave the guest with a vacancy. With vacancies in equilibrium, r²SCAN has at most about 10^-16 of the guests as interstitials at 400 °C. Its own record lists a doubt.", "r²SCAN": -28.8, "r²SCAN+rVV10": -29.1, "PBEsol": -26.7, "RPBE": -25.6}], "agreement": {"margin": 0.3, "all methods": {"on_each_member's_sign": {"agree": 12, "disagree": 0}, "on_each_pair's_order": {"agree": 54, "disagree": 2, "too_close_to_tell": 10}}, "r²SCAN+rVV10 against r²SCAN": {"on_each_member's_sign": {"agree": 12, "disagree": 0}, "on_each_pair's_order": {"agree": 61, "disagree": 0, "too_close_to_tell": 5}, "mean_difference": -0.167, "mean_absolute_difference_as_percent_of_the_mean_size": 1.3, "mean_absolute_difference_in_changes_between_members_as_percent_of_their_mean_size": 3.7}, "PBEsol against r²SCAN": {"on_each_member's_sign": {"agree": 12, "disagree": 0}, "on_each_pair's_order": {"agree": 54, "disagree": 1, "too_close_to_tell": 11}, "mean_difference": 0.575, "mean_absolute_difference_as_percent_of_the_mean_size": 7.1, "mean_absolute_difference_in_changes_between_members_as_percent_of_their_mean_size": 22.9}, "RPBE against r²SCAN": {"on_each_member's_sign": {"agree": 12, "disagree": 0}, "on_each_pair's_order": {"agree": 59, "disagree": 0, "too_close_to_tell": 7}, "mean_difference": 1.23, "mean_absolute_difference_as_percent_of_the_mean_size": 7.9, "mean_absolute_difference_in_changes_between_members_as_percent_of_their_mean_size": 17.7}}}]}